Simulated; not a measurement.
{"formula": "AgCu2Br6", "space_group": "C2/c", "property": "orbital make-up of the electronic states", "method": {"name": "r²SCAN+U+rVV10 (U = 3 eV on Cu), with Löwdin's projections of the states", "program": "our DFT code", "known_error": "In our tests on eleven compounds of Cr to Ni, VASP's U, which acts on other orbitals than our DFT code's, gave the d states 1 to 9 points more of the valence edge, in one made the lowest empty state another band's, and moved the d states' centre up by up to 0.4 eV and the anion's p down by up to 0.6 in the five where those were compared, while another choice of orbitals often changes a share by 10 to 60% of itself."}, "notes": ["Our DFT code projects the states on free atoms' orbitals, made orthogonal by Löwdin's method, and our own script averages over energy, so counts and shares are approximate.", "A shell's centre is the mean energy of the middle 80% of its filled states, over all its element's atoms, and its marks are the means around their 10% and 90% points. Its count includes its share of the bonds, so a formally empty shell has one too.", "Energies are from the Fermi level, and states are counted down to −12 eV, or −17 for Br 4p. A shell may have gaps between its marks, so its centre is a mean and needn't be a level. Weight in a distant band can pull a mark far out, and the centre too.", "The U lowers the filled states of the shell that it acts on and raises the empty ones, so these figures depend on its size.", "Densities of states are of both spins, and are converged to about 5%, except beside narrow peaks and in dips. Those at the Fermi level are averaged over about 0.1 eV, so beside a steep edge they take in its tail.", "The rest of the states lies in shells that aren't named, such as most elements' outer s, or in no orbital, as between the atoms. Most metals' empty p shells aren't projected on, so their neighbours' counts and shares take in part of that weight.", "These states are calculated without spin–orbit coupling, which would split Br 4p.", "The remaining notes are on the crystal's structure and ground state.", "r²SCAN+U+rVV10 can choose the wrong magnetic order, or give one to a crystal that really has none."], "caution": "The crystal's structure or ground state is in some doubt; see the notes after the results.", "structure": {"cell": {"a": 12.259, "b": 10.731, "c": 7.199, "beta": 90.92}, "sites": [["Ag", "4e", 0, 0.1039, 0.25], ["Cu", "8f", 0.1797, 0.4382, 0.3096], ["Br", "8f", 0.1237, 0.0695, 0.6414], ["Br", "8f", 0.1245, 0.265, 0.1137], ["Br", "8f", 0.1308, 0.3923, 0.6177]], "relaxed_in": "r²SCAN+U+rVV10 (U = 3 eV on Cu)", "starting_structure": "a calculated one from the Alexandria database"}, "values": {"filled_shells": {"Ag 4d": {"electrons_per_atom": 9.5, "centre_eV": -4.22, "lower_mark_eV": -5.5, "upper_mark_eV": -2.4}, "Cu 3d": {"electrons_per_atom": 9.6, "centre_eV": -2.73, "lower_mark_eV": -4.0, "upper_mark_eV": -1.0}, "Br 4p": {"electrons_per_atom": 5.4, "centre_eV": -2.38, "lower_mark_eV": -4.6, "upper_mark_eV": -0.6}}, "states_at_the_fermi_level_per_eV_per_atom": 0.53, "mean_states_per_eV_per_atom_in_ranges_from_the_fermi_level": {"−1.5 to 0 eV": 1.15, "−0.3 to 0 eV": 0.48, "0 to 0.3 eV": 0.67, "0 to 1.5 eV": 0.22}, "shares_at_the_fermi_level_percent": {"Br 4p": 60, "Cu 3d": 33, "Ag 4d": 5, "the rest": 2}, "states_at_the_fermi_level_per_eV_per_atom_of_its_element": {"Ag 4d": 0.22, "Cu 3d": 0.79, "Br 4p": 0.47}}, "ground_state": {"method": "r²SCAN+U+rVV10", "program": "our DFT code", "energy_above_hull_meV_per_atom": 97, "magnetic_order": "ferromagnetic", "kind_of_order_is_decided_in_this_method": false}, "notes_on_the_results": {"notes": ["Within 1.5 eV of the Fermi level the density of states, per eV and atom and averaged over about 0.1 eV, is highest (1.62) at −1.05 eV. Within 1.5 eV of the Fermi level it is lowest (0.000) at the upper end of that range.", "The remaining notes are on the crystal's structure and ground state.", "The magnetic order is undecided, since the lowest states are too close to rank with confidence.", "The electrons with a U may settle in several states, and this is the lowest that a search found in this cell.", "The crystal comes out as a metal with its U, which suits insulators: a U favours moments, and an order of charges or orbitals that would open a gap can be missed."]}, "run_times": {"this_property": ["Our DFT code, r²SCAN+U+rVV10 single point with density of states (18 atoms, 5×5×5 k-mesh, 576-point k-mesh for the density of states, spin-polarised): 5.7 min on 16 vCPUs (Intel Xeon)."]}}